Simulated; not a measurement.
{"formula": "Hf3Pt12In", "space_group": "P4/mmm", "property": "orbital make-up of the electronic states", "method": {"name": "r²SCAN, with Löwdin's projections of the states", "program": "our DFT code", "known_error": "In our tests on 61 crystals, our DFT code and VASP agreed within 0.05 eV on a centre and 1 point on a share nine times in ten, but another choice of orbitals often changes a share by 10 to 60% of itself, and typically moves a centre by 0.1 eV, or by 0.3 for an early metal's d and 0.7 for a metal's p."}, "notes": ["Our DFT code projects the states on free atoms' orbitals, made orthogonal by Löwdin's method, and our own script averages over energy, so counts and shares are approximate.", "A shell's centre is the mean energy of the middle 80% of its filled states, over all its element's atoms, and its marks are the means around their 10% and 90% points. Its count includes its share of the bonds, so a formally empty shell has one too.", "Energies are from the Fermi level, and states are counted down to −12 eV, or −17 for Hf 5d, In 5s and In 5p. A shell may have gaps between its marks, so its centre is a mean and needn't be a level. Weight in a distant band can pull a mark far out, and the centre too.", "Densities of states are of both spins, and are converged to about 5%, except beside narrow peaks and in dips. Those at the Fermi level are averaged over about 0.1 eV, so beside a steep edge they take in its tail.", "The rest of the states lies in shells that aren't named, such as most elements' outer s, or in no orbital, as between the atoms. Most metals' empty p shells aren't projected on, so their neighbours' counts and shares take in part of that weight.", "These states are calculated without spin–orbit coupling, which would split Hf 5d, In 5p and Pt 5d."], "values": {"filled_shells": {"Hf 5d": {"electrons_per_atom": 2.9, "centre_eV": -3.96, "lower_mark_eV": -6.5, "upper_mark_eV": -1.2}, "Pt 5d": {"electrons_per_atom": 9.0, "centre_eV": -3.59, "lower_mark_eV": -5.9, "upper_mark_eV": -1.2}, "In 5s": {"electrons_per_atom": 1.2, "centre_eV": -6.31, "lower_mark_eV": -9.2, "upper_mark_eV": -1.1}, "In 5p": {"electrons_per_atom": 2.1, "centre_eV": -4.74, "lower_mark_eV": -7.7, "upper_mark_eV": -1.5}}, "states_at_the_fermi_level_per_eV_per_atom": 0.29, "mean_states_per_eV_per_atom_in_ranges_from_the_fermi_level": {"−1.5 to 0 eV": 0.7, "−0.3 to 0 eV": 0.47, "0 to 0.3 eV": 0.17, "0 to 1.5 eV": 0.26}, "shares_at_the_fermi_level_percent": {"Pt 5d": 87, "Hf 5d": 4, "In 5p": 1, "the rest": 7}, "states_at_the_fermi_level_per_eV_per_atom_of_its_element": {"Hf 5d": 0.061, "Pt 5d": 0.34, "In 5s": 0.021, "In 5p": 0.066}}, "structure": {"cell": {"a": 4.01, "c": 16.026}, "sites": [["Hf", "1a", 0, 0, 0], ["Hf", "2g", 0, 0, 0.2517], ["Pt", "1c", 0.5, 0.5, 0], ["Pt", "1d", 0.5, 0.5, 0.5], ["Pt", "2h", 0.5, 0.5, 0.2482], ["Pt", "4i", 0, 0.5, 0.1241], ["Pt", "4i", 0, 0.5, 0.3713], ["In", "1b", 0, 0, 0.5]], "relaxed_in": "r²SCAN", "starting_structure": "a calculated one from the Alexandria database"}, "ground_state": {"method": "r²SCAN", "program": "our DFT code", "energy_above_hull_meV_per_atom": 0, "magnetic_order": "none"}, "notes_on_the_results": {"notes": ["Within 1.5 eV of the Fermi level the density of states, per eV and atom and averaged over about 0.1 eV, is highest (1.33) at the upper end of that range. Within 1.5 eV of the Fermi level it is lowest (0.050) at +0.45 eV."]}, "run_times": {"this_property": ["Our DFT code, r²SCAN single point with density of states (16 atoms, 243 k-points, 1,024-point k-mesh for the density of states): 39 s on 16 vCPUs (AMD EPYC)."]}}